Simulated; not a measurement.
{"formula": "C18H21O6P", "space_group": "P1", "property": "effective masses", "method": {"name": "r²SCAN+rVV10 without spin–orbit coupling or phonons, as the bare bands' conductivity masses, averaged over each edge's carriers at 300 K", "program": "The DFT code and BoltzTraP2 26.3.1"}, "notes": ["A carrier's mass is the harmonic mean over directions.", "The distance to the next band is the least at one k-point, among the states within 0.1 eV of the edge.", "A density-of-states mass gives the effective density of states at 300 K, and can lie under the conductivity mass where a band isn't parabolic.", "Values are capped at 50 mₑ. A heavier mass is only rough, and the interpolation's noise can make it far too light.", "Coordinates of k are in the reciprocal axes of the conventional cell.", "The remaining notes are on the crystal's structure and ground state.", "In a crystal of molecules, the gap in r²SCAN+rVV10 was typically 35 to 45% narrower than by G₀W₀ in our tests."], "caution": "Some of these results are doubtful; see the notes after them.", "structure": {"cell": {"a": 7.116, "b": 7.706, "c": 8.388, "alpha": 70.85, "beta": 87.49, "gamma": 77.8}, "sites": [["C", "1a", 0, 0, 0], ["C", "1a", -0.068, 0.9475, 0.1784], ["C", "1a", 0.0163, 0.3063, 0.3745], ["C", "1a", 0.0665, 0.5332, 0.7162], ["C", "1a", 0.0831, 0.3561, 0.2097], ["C", "1a", 0.1628, 0.6588, 0.7741], ["C", "1a", 0.1232, 0.1528, 0.4991], ["C", "1a", 0.2525, 0.2526, 0.17], ["C", "1a", 0.2921, 0.0493, 0.4584], ["C", "1a", 0.3569, 0.098, 0.2941], ["C", "1a", 0.492, 0.4547, 0.4427], ["C", "1a", 0.5511, 0.8584, 0.9646], ["C", "1a", 0.6039, 0.7425, 0.8713], ["C", "1a", 0.5939, 0.359, 0.6113], ["C", "1a", 0.6165, 0.572, 0.1454], ["C", "1a", 0.644, 0.5561, 0.9889], ["C", "1a", 0.6492, 0.4327, 0.3167], ["C", "1a", 0.8349, 0.4219, 0.4169], ["H", "1a", -0.0118, 0.1518, 0.95], ["H", "1a", 0.0027, 0.4771, 0.1135], ["H", "1a", 0.0819, 0.8032, 0.7269], ["H", "1a", 0.1499, 0.9314, 0.9949], ["H", "1a", 0.0746, 0.1152, 0.6276], ["H", "1a", 0.0212, 0.9815, 0.2619], ["H", "1a", 0.1711, 0.6153, 0.9116], ["H", "1a", 0.1467, 0.388, 0.758], ["H", "1a", 0.309, 0.6523, 0.7288], ["H", "1a", 0.3036, 0.2931, 0.0418], ["H", "1a", 0.3747, 0.93, 0.5547], ["H", "1a", 0.3705, 0.393, 0.4333], ["H", "1a", 0.437, 0.6022, 0.4305], ["H", "1a", 0.509, 1.0089, 0.933], ["H", "1a", 0.4874, 0.0133, 0.2659], ["H", "1a", 0.6165, 0.7826, 0.7359], ["H", "1a", 0.6654, 0.2939, 0.3028], ["H", "1a", 0.6859, 0.4265, 0.9605], ["H", "1a", 0.9109, -0.0392, 0.9203], ["H", "1a", 0.7822, 1.0161, 0.1852], ["H", "1a", 0.9189, 0.5387, 0.7581], ["P", "1a", 0.8752, 0.6499, 0.4224], ["O", "1a", 0.0662, 0.5952, 0.5324], ["O", "1a", 0.529, 0.3067, 0.7496], ["O", "1a", 0.5567, 0.7567, 0.1322], ["O", "1a", 0.7079, 0.7559, 0.4846], ["O", "1a", 0.7883, 0.333, 0.5918], ["O", "1a", 0.9435, 0.7449, 0.2397]], "relaxed_in": "r²SCAN+rVV10", "starting_structure": "a measured one from the Crystallography Open Database"}, "values": {"electron_mass_mₑ": 20, "electron_masses_by_direction_mₑ": {"at 11° from [1−11]": 12, "at 12° from [11−1]": 20, "at 15° from [011]": "over 50"}, "electron_density_of_states_mass_mₑ": 11, "effective_density_of_conduction_states_at_300_K_per_cm3": 9.5e+20, "conduction_bottom_at": "zone-boundary point k = (0.5, 0.5, 0)", "distance_to_the_next_conduction_band_eV": 0.07, "hole_mass_mₑ": 41, "hole_masses_by_direction_mₑ": {"at 16° from [1−11]": 25, "along [11−1]": 34, "at 9° from [011]": "over 50"}, "hole_density_of_states_mass_mₑ": 20, "effective_density_of_valence_states_at_300_K_per_cm3": 2.2e+21, "valence_top_at": "zone-boundary point k = (0, 0, 0.5)", "distance_to_the_next_valence_band_eV": 0.69}, "ground_state": {"method": "r²SCAN+rVV10", "program": "dft", "energy_above_hull_meV_per_atom": 200, "magnetic_order": "none"}, "notes_on_the_results": {"notes": ["Electrons, whose edge lies at the zone-boundary point k = (0.5, 0.5, 0): 12.3 mₑ at 11° from [1−11], 20.0 at 12° from [11−1] and 55 at 15° from [011], with a harmonic mean of 20.1. Their density-of-states mass, with all bands and valleys, is 11.3 mₑ. At the edge's own wavevector, the next band lies 0.14 eV higher. Among the states within 0.1 eV of the edge, that vertical distance falls to about 0.07 eV.", "Holes, whose edge lies at the zone-boundary point k = (0, 0, 0.5): 25.3 mₑ at 16° from [1−11], 34.0 along [11−1] and 250 at 9° from [011], with a harmonic mean of 41.1. Their density-of-states mass, with all bands and valleys, is 20.0 mₑ. At the edge's own wavevector, the next band lies 0.92 eV lower. Among the states within 0.1 eV of the edge, that vertical distance falls to about 0.69 eV.", "HSE06 puts the conduction bottom at zone-boundary point k = (0.5, 0, −0.5), so the electrons' masses may differ from these.", "The remaining notes are on the crystal's structure and ground state.", "The crystal's relaxation moved far from the starting structure."], "on_the_method": {"known_error": "We have no test on crystals of molecules or on bands as narrow as its electrons' and holes', whose masses depend strongly on the functional, and whose real carriers often hop as small polarons."}}, "run_times": {"this_property": ["r²SCAN+rVV10 single point with band energies, 4 runs (46 atoms, 24 k-points): from 23 s (bands at 71 k-points) to 66 s (bands at 320 k-points) on 16 vCPUs (AMD EPYC), summing to 3.1 min.", "BoltzTraP2, band interpolation and Boltzmann transport (46 atoms, 4 bands, 174 irreducible k-points): 2 s on 4 vCPUs (AMD EPYC).", "Together these used 50 vCPU-minutes."]}}